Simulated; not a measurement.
{"formula": "ZnScInSe3", "space_group": "Cmcm", "property": "electric field gradients and quadrupole couplings", "method": {"name": "r²SCAN+rVV10", "program": "dft", "known_error": "In our tests on 74 crystals, 83 quadrupole couplings of various elements lay typically 10% from the measured ones, and within 25% four times in five, though small ones can be far off."}, "notes": ["The gradients are for atoms at rest. Vzz is the tensor's principal value of largest size. A coupling is the size of eQVzz/h, for the isotope's tabulated quadrupole moment Q (Stone, IAEA, INDC(NDS)-0833, 2021). A site's number counts its element's sites in the structure's order.", "Spin–orbit coupling is left out, which can move the gradients at and beside In. In our tests it moved some heavy elements' by next to nothing, and Bi's in Bi₂Se₃ by over half.", "The remaining notes are on the crystal's structure and ground state.", "The gap in r²SCAN+rVV10 is typically 20 to 30% too narrow, by our tests."], "structure": {"cell": {"a": 3.919, "b": 14.25, "c": 10.356}, "sites": [["Zn", "4c", 0, 0.4607, 0.25], ["Sc", "4a", 0, 0, 0], ["In", "4c", 0, 0.7494, 0.25], ["Se", "4c", 0, 0.0669, 0.25], ["Se", "8f", 0, 0.3718, 0.0517]], "relaxed_in": "r²SCAN+rVV10", "starting_structure": "a calculated one from the Open Quantum Materials Database"}, "values": {"sites": {"Zn": {"Vzz_1e21_V_per_m2": -2.66, "asymmetry": 0.37, "isotope": "67Zn", "quadrupole_coupling_size_MHz": 7.85, "highest_NQR_line_MHz": 2.3}, "Sc": {"Vzz_1e21_V_per_m2": 1.89, "asymmetry": 0.13, "isotope": "45Sc", "quadrupole_coupling_size_MHz": 10.1, "highest_NQR_line_MHz": 2.15}, "In": {"Vzz_1e21_V_per_m2": 0.97, "asymmetry": 0.13, "Vzz_axis": "along c", "isotope": "115In", "quadrupole_coupling_size_MHz": 18.2, "highest_NQR_line_MHz": 3.03}, "Se1": {"Vzz_1e21_V_per_m2": -8.39, "asymmetry": 0.45}, "Se2": {"Vzz_1e21_V_per_m2": 11.3, "asymmetry": 0.14}}}, "ground_state": {"method": "r²SCAN+rVV10", "program": "dft", "energy_above_hull_meV_per_atom": 64, "magnetic_order": "none"}, "notes_on_the_results": {"notes": ["By Löwdin's projections, In's p orbital along the axis of Vzz holds 0.30 electrons, and the two across it 0.34 each on average. These counts move charge from anions to cations, so they compare only between sites with like neighbours, and to about 0.03 electron. In our tests an imbalance of under 0.2 electron followed the gradient poorly."]}, "run_times": {"this_property": ["r²SCAN+rVV10 single point with electric field gradients (12 atoms, 144 k-points): 28 s on 4 vCPUs (AMD EPYC).", "r²SCAN+rVV10 single point (12 atoms, 144 k-points): 43 s on 4 vCPUs (AMD EPYC).", "Together these used 4.7 vCPU-minutes."]}}